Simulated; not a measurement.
{"formula": "Sr2NbO3N", "space_group": "Cmcm", "property": "orbital make-up of the electronic states", "method": {"name": "r²SCAN, with Löwdin's projections of the states", "program": "our DFT code", "known_error": "In our tests on 61 crystals, our DFT code and VASP agreed within 0.05 eV on a centre and 1 point on a share nine times in ten, but another choice of orbitals often changes a share by 10 to 60% of itself, and typically moves a centre by 0.1 eV, or by 0.3 for an early metal's d and 0.7 for a metal's p."}, "notes": ["Our DFT code projects the states on free atoms' orbitals, made orthogonal by Löwdin's method, and our own script averages over energy, so counts and shares are approximate.", "A shell's centre is the mean energy of the middle 80% of its filled states, over all its element's atoms, and its marks are the means around their 10% and 90% points. Its count includes its share of the bonds, so a formally empty shell has one too.", "What a shell has below the lowest energy that is counted, as in the 2s bands of N, O and F, is left out, so its count can be short.", "Energies are from the valence-band top, and states are counted down to −12 eV. A shell may have gaps between its marks, so its centre is a mean and needn't be a level. Weight in a distant band can pull a mark far out, and the centre too.", "The shares of the highest filled and the lowest empty state are means over any states that are degenerate with them. Those within 0.3 eV can differ, since a flatter band nearby can outweigh that state.", "The rest of the states lies in shells that aren't named, such as most elements' outer s, or in no orbital, as between the atoms. Most metals' empty p shells aren't projected on, so their neighbours' counts and shares take in part of that weight.", "The empty d shell of Sr is projected on for the shares, and not for the counts.", "The d shell of Sr is wide enough to take in part of the neighbours' states, so its weight in the filled states can be too high."], "structure": {"cell": {"a": 12.493, "b": 5.794, "c": 5.724}, "sites": [["Sr", "8g", 0.144, 0.2265, 0.25], ["Nb", "4c", 0, 0.7305, 0.25], ["O", "4a", 0, 0, 0], ["O", "8g", 0.1609, 0.7747, 0.25], ["N", "4b", 0, 0.5, 0]], "relaxed_in": "r²SCAN", "starting_structure": "a calculated one from the Open Quantum Materials Database"}, "values": {"filled_shells": {"Nb 4d": {"electrons_per_atom": 2.7, "centre_eV": -3.99, "lower_mark_eV": -5.1, "upper_mark_eV": -2.2}, "O 2p": {"electrons_per_atom": 5.2, "centre_eV": -2.83, "lower_mark_eV": -4.5, "upper_mark_eV": -1.4}, "N 2p": {"electrons_per_atom": 4.2, "centre_eV": -2.31, "lower_mark_eV": -4.5, "upper_mark_eV": -0.9}}, "shares_within_0.3_eV_of_the_valence_band_top_percent": {"N 2p": 73, "O 2p": 15, "Sr 4d": 5, "Nb 4d": 4, "the rest": 2}, "shares_within_0.3_eV_of_the_conduction_band_bottom_percent": {"Nb 4d": 87, "Sr 4d": 6, "N 2p": 4, "O 2p": 2, "the rest": 1}, "shares_of_the_highest_filled_state_percent": {"N 2p": 79, "O 2p": 15, "Sr 4d": 5, "the rest": 1}, "shares_of_the_lowest_empty_state_percent": {"Nb 4d": 93, "Sr 4d": 6, "the rest": 1}}, "ground_state": {"method": "r²SCAN", "program": "our DFT code", "energy_above_hull_meV_per_atom": 0, "magnetic_order": "none"}, "notes_on_the_results": {"notes": ["The remaining notes are on the crystal's structure and ground state.", "At its size, the gap in r²SCAN is typically 20 to 40% too narrow, by our tests, and can be under half the real one."]}, "run_times": {"this_property": ["Our DFT code, r²SCAN single point with density of states, 2 runs (14 atoms, 180 k-points, 1,210-point k-mesh for the density of states): 23 to 27 s each on 16 vCPUs (AMD EPYC).", "Of these, the runs added for the analysis of the shells (methods run: r²SCAN) used 7.2 vCPU-minutes.", "Of these, the runs added for the analysis of the band edges (methods run: r²SCAN) used 6.1 vCPU-minutes.", "A calculation may also rest on runs that weren't added for it."]}}